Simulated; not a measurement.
{"formula": "ZnSi64", "space_group": "P-43m", "property": "effective masses", "method": {"name": "r²SCAN without spin–orbit coupling or phonons, as the bare bands' conductivity masses, averaged over each edge's carriers at 300 K", "program": "The DFT code and BoltzTraP2 26.3.1", "known_error": "Our tests don't cover masses that fail their checks, or that are from a gap under 0.1 eV."}, "notes": ["Carrier masses, by BoltzTraP2 on the DFT code's bands in r²SCAN without spin–orbit coupling, whose gap is 0.06 eV. They are averaged over the carriers in all of a band edge's valleys at 300 K, with one relaxation time. The figures in these notes are only a guide, and aren't given as values.", "The calculated cell is nearly 32 copies of a smaller one. That folds the bands, so the next band can be the same one, brought from another wavevector."], "caution": "Some of these results are doubtful; see the notes after them.", "values": {"electron_mass_mₑ": null, "hole_mass_mₑ": null}, "structure": {"cell": {"a": 10.915}, "sites": [["Zn", "1a", 0, 0, 0], ["Si", "4e", 0.1297, 0.1297, 0.1297], ["Si", "4e", 0.2545, 0.2545, 0.2545], ["Si", "4e", 0.625, 0.625, 0.625], ["Si", "4e", 0.75, 0.75, 0.75], ["Si", "6f", 0.2529, 0, 0], ["Si", "6g", 0.2501, 0.5, 0.5], ["Si", "12h", 0.2503, 0.5, 0], ["Si", "12i", 0.1255, 0.1255, 0.624], ["Si", "12i", 0.3762, 0.3762, 0.1247]], "relaxed_in": "r²SCAN", "starting_structure": "a calculated one from the Open Quantum Materials Database"}, "ground_state": {"method": "r²SCAN", "program": "dft", "energy_above_hull_meV_per_atom": 39, "magnetic_order": "none"}, "notes_on_the_results": {"notes": ["Electrons: 0.35 mₑ in all directions. Their density-of-states mass, with all bands and valleys, is 1.00 mₑ. At the edge's own wavevector, the next band lies 0.49 eV higher. Among the states within 0.1 eV of the edge, that vertical distance falls to zero.", "Holes: 0.68 mₑ in all directions. Their density-of-states mass, with all bands and valleys, is 2.21 mₑ. At the edge's own wavevector, the next band lies 1.03 eV lower. Among the states within 0.1 eV of the edge, that vertical distance falls to about 0.79 eV.", "With a gap under 0.1 eV the masses are unsure, since a slight error in the levels could close it, or change a light mass greatly.", "The remaining notes are on the crystal's structure and ground state.", "In r²SCAN, a gap as narrow as this crystal's is often half the real one, or less."]}, "run_times": {"this_property": ["r²SCAN single point with band energies, 7 runs (65 atoms, 54 k-points): from 19 s (bands at 1 k-point) to 5.9 min (bands at 320 k-points) on 16 vCPUs (AMD EPYC), summing to 17 min.", "BoltzTraP2, band interpolation and Boltzmann transport (65 atoms, 10 bands, 331 irreducible k-points): 6 s on 4 vCPUs (AMD EPYC).", "Together these used 4.6 vCPU-hours."]}}